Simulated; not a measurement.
{"material": "amorphous Ge₁₆Se₄₉Te₃₅", "family": "infrared chalcogenide glasses", "design": {"base": "Se", "second": "Ge", "second_percent": 16, "third": "Te", "third_percent": 35, "fourth": null, "fourth_percent": 0}, "nominal_atomic_percent": {"Ge": 16.0, "Se": 49.0, "Te": 35.0}, "method": "One cell of this glass, which learned potentials quenched from the melt and DFT then relaxed. One cell's values scatter about the glass's. The melts were cooled under a load, which was chosen to bring six trial glasses near their measured densities. So fast a quench leaves more disorder than a real glass has, and the composition may really crystallise or unmix. VASP then calculated the cells in r²SCAN+rVV10 at one k-point, without spin. A cell counts as relaxed if no force is over 0.15 eV/Å. A learned potential proposes how the ions follow a strain or a field, and directions in which it slides are pinned. That can leave one cell's modulus a fifth too high. The moduli are Voigt's averages, an upper bound. Neighbours are counted within 0.4 Å of the sum of their covalent radii but not across four-membered rings, and their means are over the atoms. The mean bond length averages each kind of bond's median. The formation energy is from the elements' crystals and molecules, whose runs had their own cutoff and k-meshes, with no correction. The electrons' responses are plain r²SCAN's. The spectrum is of independent electrons on a finer mesh, with the empty bands raised by HSE06's shift. Tauc's line is fitted where α is 100,000 to 400,000 per cm. The index is at 1550 nm, from that spectrum alone. The index leaves out the defects' absorption, below the Tauc gap or under 0.25 eV in r²SCAN. A nearly gapless cell's index can be a fifth from the others'.", "check_against_measurements": {"summary": "Against measurements on chalcogenide films and glasses, this method's mean error, and its root-mean-square error in a change, were: density 3% low and 4% (32 cases, and 1 with no value); Young's modulus 14% low and 20% (32 cases); index 7% high and 11% (18 cases); dielectric constant κ 4% high and 24% (8 cases, and 2 with no value); Tauc gap 22% low and 29% (27 cases). Over amorphous materials of all sorts, they were 1% high and 2% for 50 bond lengths, and 1% high and 13% for 53 coordination numbers. Between like materials the Tauc gap did no better than predicting no change. There were too few cases to judge dielectric constant κ. No formation energy or thermal conductivity was compared.", "properties": {"density": {"bar": "met", "least_change_taken_as_resolved": "10%"}, "Young's modulus": {"bar": "missed, with an error in a change of 20%, against a bar of 13% and 44% for predicting no change", "least_change_taken_as_resolved": "22%"}, "refractive index": {"bar": "missed, with an error in a change of 11%, against a bar of 3.5% and 22% for predicting no change", "least_change_taken_as_resolved": "13%"}, "mean bond length": {"bar": "missed, with an error in a change of 2.7% among films, against a bar of 2% and 22% for predicting no change", "least_change_taken_as_resolved": "4%"}, "mean coordination number": {"bar": "missed, with an error in a change of 13% (15% among films), against a bar of 10% and 69% for predicting no change", "least_change_taken_as_resolved": "17%"}}, "failed": {"Tauc gap, between like materials": "an error in a change of 29%, against a bar of 9% and 24% for predicting no change"}}, "atoms_in_the_cell": {"Ge": 16, "Se": 49, "Te": 35}, "density_g_per_cm3": 4.816, "youngs_modulus_gpa": 16.006, "mean_coordination": 2.38, "mean_bond_length_angstrom": 2.518, "formation_energy_ev_per_atom": -0.05, "static_dielectric_constant": 14.628, "refractive_index": 3.189, "tauc_gap_ev": 0.996, "bulk_modulus_gpa": 12.987, "shear_modulus_gpa": 6.182, "electronic_dielectric_constant": 9.378, "hse06_gap_between_levels_at_gamma_ev": 1.117, "failures": [], "structure_from_the_learned_potential": {"cubic_cell_side_angstrom": 14.838, "positions_angstrom": {"Ge": [[11.556, 9.403, 13.925], [9.367, 10.254, 7.026], [11.124, 1.732, 1.99], [11.286, 12.57, 6.071], [0.977, 0.478, 12.013], [12.533, 13.89, 11.675], [12.221, 1.266, 5.728], [1.284, 8.879, 5.564], [4.64, 2.592, 2.493], [5.062, 0.654, 4.871], [3.911, 0.572, 14.285], [9.022, 6.596, 7.175], [10.193, 11.977, 11.745], [13.99, 7.562, 13.42], [13.594, 14.16, 3.185], [2.847, 11.371, 6.047]], "Se": [[0.988, 7.07, 0.008], [5.861, 3.209, 7.391], [11.799, 7.061, 14.241], [11.117, 10.781, 0.971], [14.712, 13.255, 12.36], [4.725, 1.133, 7.18], [12.038, 12.481, 3.83], [9.0, 1.475, 0.947], [8.41, 10.181, 9.185], [4.273, 13.464, 0.731], [3.203, 0.938, 3.408], [13.773, 9.926, 13.229], [12.793, 0.258, 1.161], [3.369, 12.618, 7.966], [0.798, 13.213, 2.496], [14.342, 0.952, 4.733], [12.14, 1.308, 11.085], [10.429, 5.977, 3.672], [7.176, 6.042, 8.443], [0.125, 7.464, 7.081], [5.711, 13.155, 4.816], [0.521, 11.099, 5.706], [3.47, 3.401, 12.01], [11.822, 14.459, 7.404], [9.975, 9.65, 12.166], [14.526, 6.636, 11.291], [11.857, 3.93, 1.45], [14.703, 11.463, 1.132], [2.724, 0.01, 10.503], [11.743, 10.45, 7.083], [11.825, 12.325, 10.054], [11.16, 13.248, 13.5], [3.642, 12.375, 4.05], [3.582, 9.087, 6.122], [5.226, 2.409, 0.164], [8.506, 8.476, 5.725], [1.585, 1.149, 14.214], [6.577, 2.153, 3.822], [10.987, 7.026, 8.436], [0.335, 9.845, 9.215], [8.075, 12.872, 11.119], [9.315, 4.841, 5.466], [12.182, 3.347, 6.904], [10.384, 1.363, 4.239], [8.138, 12.64, 14.699], [2.792, 5.489, 8.801], [9.063, 2.632, 9.497], [1.019, 8.006, 3.365], [8.9, 12.343, 5.957]], "Te": [[12.335, 6.918, 5.129], [6.119, 10.271, 1.01], [5.807, 4.48, 11.604], [6.94, 1.638, 10.618], [9.575, 3.64, 12.916], [3.457, 4.891, 2.837], [6.024, 11.166, 8.576], [4.716, 8.069, 1.935], [4.263, 6.682, 12.683], [0.488, 5.417, 5.487], [0.956, 3.724, 2.218], [12.11, 3.141, 13.847], [7.936, 5.11, 0.508], [13.358, 8.717, 3.297], [5.682, 8.875, 11.928], [8.262, 2.387, 7.112], [14.619, 3.577, 7.533], [6.641, 6.33, 2.806], [4.554, 8.969, 9.327], [4.919, 14.543, 11.989], [1.613, 8.3, 10.864], [10.58, 5.547, 10.672], [14.546, 2.265, 10.574], [7.867, 14.694, 12.93], [1.371, 12.117, 9.731], [1.041, 4.526, 14.45], [7.688, 10.852, 3.182], [2.077, 10.314, 0.692], [8.318, 7.47, 13.994], [9.945, 9.233, 2.648], [8.083, 6.718, 11.083], [3.291, 11.981, 13.701], [8.314, 14.038, 1.984], [3.246, 5.056, 6.322], [2.757, 2.977, 9.617]]}}, "structure_relaxed_by_dft": {"cubic_cell_side_angstrom": 14.85, "positions_angstrom": {"Ge": [[11.608, 9.325, 13.878], [9.36, 10.283, 7.099], [11.008, 1.72, 1.982], [11.256, 12.601, 6.092], [1.089, 0.512, 11.859], [12.577, 13.897, 11.623], [12.165, 1.291, 5.711], [1.144, 8.854, 5.497], [4.544, 2.607, 2.517], [4.972, 0.604, 4.825], [4.018, 0.62, 14.193], [8.954, 6.687, 7.268], [10.227, 11.935, 11.771], [14.112, 7.573, 13.341], [13.523, 14.165, 3.202], [2.71, 11.401, 5.917]], "Se": [[1.104, 7.058, 14.774], [6.125, 2.633, 7.608], [11.922, 6.992, 14.157], [11.147, 10.635, 0.965], [14.799, 13.303, 12.199], [4.599, 0.93, 7.185], [12.06, 12.412, 3.881], [8.808, 1.359, 1.124], [8.382, 10.238, 9.243], [4.449, 13.544, 0.653], [3.12, 0.887, 3.32], [13.808, 9.941, 13.178], [12.687, 0.228, 1.185], [3.369, 12.655, 7.79], [0.722, 13.277, 2.446], [14.295, 0.942, 4.75], [12.203, 1.302, 11.016], [10.252, 5.572, 3.857], [7.124, 6.137, 8.599], [0.066, 7.368, 7.027], [5.648, 13.123, 4.682], [0.364, 11.081, 5.592], [3.322, 3.602, 12.061], [11.765, 14.517, 7.415], [10.012, 9.594, 12.127], [14.681, 6.722, 11.185], [11.718, 3.864, 1.264], [14.675, 11.599, 0.959], [2.886, 0.164, 10.379], [11.74, 10.473, 7.071], [11.79, 12.333, 10.024], [11.278, 13.189, 13.499], [3.574, 12.368, 3.915], [3.434, 9.122, 6.073], [5.149, 2.539, 0.182], [8.51, 8.514, 5.774], [1.655, 1.06, 14.099], [6.403, 2.313, 3.982], [10.95, 7.124, 8.491], [0.378, 9.935, 9.196], [8.049, 12.79, 11.263], [9.113, 4.786, 5.767], [12.265, 3.337, 6.959], [10.296, 1.394, 4.257], [8.121, 12.525, 14.789], [2.891, 5.663, 8.813], [9.516, 3.01, 8.977], [0.819, 7.977, 3.299], [8.866, 12.378, 6.032]], "Te": [[12.338, 6.547, 5.117], [6.053, 10.36, 1.049], [5.706, 4.797, 11.772], [8.24, 2.414, 11.154], [9.603, 3.87, 13.066], [3.289, 4.878, 2.862], [6.043, 11.291, 8.501], [4.504, 8.309, 2.174], [4.213, 6.962, 12.801], [0.593, 5.363, 5.439], [0.849, 3.713, 2.168], [12.081, 2.734, 13.763], [7.486, 5.307, 0.823], [13.127, 8.57, 3.376], [5.756, 8.989, 11.825], [8.261, 1.136, 7.73], [14.758, 3.413, 7.407], [6.471, 6.607, 3.034], [4.543, 9.112, 9.251], [5.143, 14.822, 11.891], [1.749, 8.411, 10.854], [10.617, 5.569, 10.574], [14.672, 2.364, 10.476], [7.984, 14.535, 13.162], [1.392, 12.211, 9.58], [1.102, 4.51, 14.397], [7.786, 10.795, 3.116], [2.031, 10.412, 0.608], [8.405, 7.43, 14.149], [9.934, 9.034, 2.549], [8.03, 6.785, 11.105], [3.442, 12.001, 13.715], [8.609, 13.823, 2.133], [3.331, 5.088, 6.375], [2.806, 3.155, 9.622]]}}, "run_times": ["melt and quench on a learned NEP in LAMMPS, and an anneal on PET-MAD-S 1.6, 6 runs (100 atoms): 772 to 1,375 s each on 4 vCPUs (AMD EPYC, Intel Xeon).", "r²SCAN+rVV10 relaxation in VASP, 6 runs (100 atoms): 992 to 2,312 s each on 16 vCPUs (AMD EPYC, Intel Xeon).", "r²SCAN response to a field in VASP, with no result, 2 runs: 110 to 9,556 s each on 16 vCPUs (AMD EPYC, Intel Xeon).", "r²SCAN+rVV10 elastic constants in VASP, 5 runs (100 atoms): 1,114 to 1,611 s each on 16 vCPUs (AMD EPYC, Intel Xeon).", "HSE06 levels in VASP, 4 runs (100 atoms): 211 to 481 s each on 16 vCPUs (AMD EPYC).", "r²SCAN optical spectrum in VASP, 4 runs (100 atoms): 495 to 1,074 s each on 16 vCPUs (AMD EPYC, Intel Xeon).", "r²SCAN+rVV10 elastic constants in VASP, with no result: 1,472 s on 16 vCPUs (AMD EPYC).", "r²SCAN response to a field in VASP, 2 runs (100 atoms): 1,276 to 1,335 s each on 16 vCPUs (Intel Xeon).", "r²SCAN+rVV10 force constants in VASP, 2 runs (100 atoms): 476 to 770 s each on 16 vCPUs (AMD EPYC)."]}